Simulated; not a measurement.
{"formula": "Cd2SnO4", "space_group": "Pbam", "property": "relaxed structure and ground state", "method": {"name": "r²SCAN", "program": "ABINIT 10.8.3", "in_general": "The crystal is relaxed with density functional theory in ABINIT, a plane-wave PAW code, using r²SCAN, a meta-GGA functional, with spin. DFT starts from a learned potential's guess (PET-MAD or PET-OMat) where that lies near the starting structure, and from the starting structure too where the guess goes far. A few collinear magnetic orders are tried wherever a moment survives, and the relaxation keeps the starting symmetry unless such an order lowers it. All this is at 0 K, for perfectly ordered crystals, without zero-point energy, spin–orbit coupling, a Hubbard U or long-range dispersion forces. ABINIT's PAW files are the JTH set, which was made with PBE.", "caveats": ["With this program's PAW files, the formation energies of some oxides, nitrides and fluorides lay 0.04 to 0.07 eV per atom from another program's in tests."]}, "structure": {"cell": {"a": 5.585, "b": 9.938, "c": 3.2}, "sites": [["Cd", "4g", 0.0596, 0.3233, 0], ["Sn", "2b", 0, 0, 0.5], ["O", "4g", 0.2342, 0.0406, 0], ["O", "4h", 0.1361, 0.8083, 0.5]], "relaxed_in": "r²SCAN", "starting_structure": "a measured one from the Crystallography Open Database", "before_relaxation": {"space_group": "Pbam", "cell": {"a": 5.546, "b": 9.888, "c": 3.193}, "sites": [["Cd", "4g", 0.058, 0.32, 0], ["Sn", "2b", 0, 0, 0.5], ["O", "4g", 0.21, 0.05, 0], ["O", "4h", 0.13, 0.81, 0.5]]}}, "values": {"volume_Å3_per_atom": 12.69, "density_g_per_cm3": 7.62, "formation_energy_eV_per_atom": -1.546, "band_gap_eV": 1.1, "least_direct_gap_eV": 1.12, "magnetic_order": "none"}, "measured": ["Measured at an unlisted temperature: a = 5.546 Å, b = 9.888 Å and c = 3.193 Å (Trömel, Zeitschrift für anorganische und allgemeine Chemie 371, 237, 1969; COD 1522049). The relaxed volume is 1.4% larger. In the measured cell, the relaxed fractional coordinates put every atom within 0.17 Å of its measured place."], "notes_on_the_results": {"notes": ["Relaxed Cd₂SnO₄: space group Pbam, 14 atoms in the primitive cell, 12.69 Å³ per atom, 7.62 g/cm³", "Neighbours: Cd has 7 O (6 at 2.26 to 2.45 and 1 at 2.97 Å). Sn has 6 O (2 at 2.05 and 4 at 2.11 Å) [SnO₆ octahedron, angles 81 to 99°]. O1 has 2 Sn at 2.11 Å and 3 Cd (1 at 2.26, 1 at 2.45 and 1 at 2.97 Å). O2 has 1 Sn at 2.05 Å and 4 Cd at 2.34 Å. The shortest Cd–Cd distance is 3.15 Å, Sn–Sn 3.20 Å and Cd–Sn 3.42 Å.", "DFT ends in this structure both from the starting structure and from a learned potential's guess.", "Formation energy: −1.546 eV per atom, from hcp Cd (space group P6_3/mmc), grey Sn (space group Fd-3m) and O₂ molecules.", "Magnetism: no moments survive from a start with parallel spins.", "Band gap (r²SCAN): 1.10 eV, indirect, from the zone-boundary point k = (0, 0, 0.5) to Γ. The least direct gap is 1.12 eV, at Γ. Here k is in the reciprocal axes of the conventional cell."]}, "run_times": {"this_calculation": ["ABINIT, r²SCAN single point, 3 runs (14 atoms): from 2.9 min to 3.2 min (both of those: 24 k-points, spin-polarised, light settings) on 16 vCPUs (AMD EPYC), summing to 9.3 min.", "The learned potential PET-OMat, finite-difference Hessian to precondition DFT's relaxation, 2 runs (14 atoms): 10 s each on 4 vCPUs (AMD EPYC).", "ABINIT, r²SCAN relaxation, 2 runs (14 atoms, 24 k-points): 3.2 min (2 steps) and 11 min (5 steps) on 16 vCPUs (AMD EPYC).", "ABINIT, r²SCAN single point with band energies (14 atoms, 60 k-points, bands at 118 k-points): 5.2 min on 16 vCPUs (AMD EPYC).", "Together these used 7.7 vCPU-hours."]}}